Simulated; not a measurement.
{"formula": "K2TlCu3F12", "space_group": "C2/m", "property": "magnetic ground state among collinear orders", "method": {"name": "r²SCAN", "program": "dft", "known_error": "On oxides and halides that come out as metals without a U in our tests, it told rightly whether a magnet has a net moment or is an antiferromagnet in 25 of 44, and gave moments to 32 of 38 that have no magnetic order. Its competing phases and elements may have used any of our builds. Put on one zero, their energies agreed within 0.13 meV per atom in nine of ten, but about one magnetic run in fifty ended in another state."}, "notes": ["The moments are spins alone, and a site's is that within a sphere whose radius is about 0.4 of its atom's shortest bond.", "A label such as Cu2 counts that element's sites, in the structure's order.", "The values with spin–orbit coupling rest on a further run, with no atom moved and the spins started along c. All the others leave it out.", "Without a U, r²SCAN can turn an insulating oxide or halide with moments into a metal.", "r²SCAN can give a metal moments that are too large, or that the real one lacks, and can choose the wrong order."], "caution": "Some of these results are doubtful; see the notes after them.", "values": {"magnetic_order": "antiferromagnetic", "kind_of_order_is_decided_in_this_method": false, "net_moment_μB_per_formula_unit": 0.0, "site_moments_μB": {"Cu2": [0.99, -0.99], "Cu1": [0.69, -0.69], "F2": [0.11, -0.11], "F3": [0.09, -0.09]}, "with_spin_orbit": {"sizes_of_spin_moments_μB": {"Cu": {"from": 0.68, "to": 0.99}}}, "without_it_on_the_same_k_points": {"sizes_of_spin_moments_μB": {"Cu": {"from": 0.69, "to": 0.99}}}, "list_of_orders": [{"order": "the ground state's order (spins opposed in all of the Cu1–Cu2 pairs at 3.58 Å, none of the Cu2–Cu2 pairs at 3.64 Å and all at 6.08 Å)", "energy_meV_per_magnetic_atom": -54}, {"order": "spins opposed in all of the Cu1–Cu2 pairs at 3.58 Å, none of the Cu2–Cu2 pairs at 3.64 Å and none at 6.08 Å", "energy_meV_per_magnetic_atom": -51}, {"order": "spins opposed in 3/4 of the Cu1–Cu2 pairs at 3.58 Å, half of the Cu2–Cu2 pairs at 3.64 Å and half at 6.08 Å", "energy_meV_per_magnetic_atom": -34}, {"order": "parallel spins", "energy_meV_per_magnetic_atom": 0}]}, "structure": {"cell": {"a": 12.151, "b": 7.286, "c": 7.627, "beta": 128.05}, "sites": [["K", "4i", 0.3702, 0, 0.6898], ["Tl", "2a", 0, 0, 0], ["Cu", "2c", 0, 0, 0.5], ["Cu", "4e", 0.25, 0.25, 0], ["F", "4i", 0.1139, 0, 0.3373], ["F", "4i", 0.2351, 0, 0.0843], ["F", "8j", 0.0869, 0.2857, 0.9689], ["F", "8j", 0.1373, 0.1804, 0.6833]], "relaxed_in": "r²SCAN", "starting_structure": "a calculated one from the Alexandria database"}, "ground_state": {"method": "r²SCAN", "program": "dft", "energy_above_hull_meV_per_atom": 29}, "notes_on_the_results": {"notes": ["By their coarse meshes of k-points, the list's energies can be several meV off.", "The crystal's relaxation began in space group R-3m with 18 atoms in the primitive cell, and didn't keep that symmetry.", "The magnetic order is undecided, since the lowest states are too close to rank with confidence. One of them has a net moment of 2.0 μB per formula unit, and the values are for another. Spins are opposed in all of the Cu1–Cu2 pairs at 3.58 Å and in none of the Cu2–Cu2 pairs at 3.64 Å.", "This is the lowest state found from 21 collinear starts. The list's distances and energies, per Cu, are from rougher runs with fewer k-points, on one structure close to the final one. With the two compared states relaxed and with the full k-points, this state lies 47 meV per Cu below parallel spins. The list leaves out further states, from −3.4 up.", "Parallel spins gain 98 meV per Cu by a distortion that changes the crystal's symmetry, to which an opposed order led, and the comparison allows for that."]}}